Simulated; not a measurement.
{"material": "A monolayer of NbOCl₂, of NbOI₂'s type, at +2% strain along x (with y held)", "series": ["A monolayer of NbOCl₂: the strain along x (with y held) changes"], "method": "Plane-wave PAW DFT in VASP, with static nuclei and a dipole correction, for a free-standing layer. It's relaxed in r²SCAN+rVV10 at 700 eV and 8×6 k-points, and everything is relaxed again in each of r²SCAN, PBEsol and LDA. The strain is from each method's own relaxed lattice (positive is tensile), and is held. No larger cell was tried, so an antipolar or other form could lie lower. HSE06 gives single points on the r²SCAN+rVV10 structures, at 450 eV and 6×4 k-points. Levels are generalised Kohn–Sham ones, on the mesh and the lines of symmetry, or for HSE06 on its mesh and at the main method's edges and valleys. Spin–orbit coupling is left out unless it's named, and starts with spin were tried in r²SCAN+rVV10. The layer's type of structure is assumed, and it may never have been made in that form. The polar form is tested by shaking it and relaxing it again without symmetry, in one cell. A reversal is the same in every cell, on the polar form's lattice. Its path is a climbing-image elastic band without symmetry, by way of the lowest of several forms that lie midway between the polarities. Any other of those that lies under that band's top gets a band too, and the lowest top, to within 1%, is the barrier. It's tested for a lower way beside it, by its curvatures or, if it's a midway form, by a shake. HSE06's barrier is only the highest of its energies at the summits and wells of r²SCAN+rVV10's path, and not its own saddle's. Real layers switch by nuclei and moving walls, so the barrier gives no coercive field or Curie temperature. The FFT grids are set by hand, so that compared runs share them, and VASP warns wherever one is under its accurate size.", "definitions": "The layer has metal–oxygen chains along x, which halogens bridge along y, in a rectangular cell of 8 atoms. Its polar shift is the metals' along x, from midway between their oxygens. The pairing is the difference between the long and short metal–metal distances along y. The polarisation is the dipole per area, from Berry phases on the straight way from no shift, and the effective charge is a metal's share of that dipole over the shift. The barrier is the top of the path over the polar form, with that form's lattice held.", "known_errors": ["Against measurements, r²SCAN+rVV10's mean absolute error, as a share of their mean, is 0.4% for lattice constants (16 values; 8% in changes between like cases, with 15 of 16 the right way; mark met); 21% for polar displacements in the types of NbOI₂ and CuInP₂S₆ (8 values, mostly too low; 33% in changes between like cases, with 5 of 5 the right way; mark missed); 5% for the metals' pairing in NbOI₂'s type (3 values, mostly too high; 16% in changes between like cases, with 3 of 3 the right way; mark met); and it's right on whether one cell is polar, antipolar or centred for 17 of 17 compounds (mark met). The marks are our own, and were set beforehand. Nearly all those measurements are of bulk crystals, and some at room temperature. They don't include the lattices of SnS, SnSe, GeS or GeSe, on which the methods differ far more.", "Polarisations and barriers weren't checked against measurements. In an early sample of these monolayers, r²SCAN+rVV10's barriers differ from the RPA's by 4.6% (4 cases, mostly above, and 8% at worst). A barrier depends steeply on the lattice. Repeats with other shakes and four times the search found no lower form, and moved the relaxed barriers by up to 0.2 meV a cell in SnS, GeSe and In₂Se₃, and 2.5 meV (0.9%) in CuInP₂S₆.", "In an early sample, Quantum ESPRESSO differs from VASP by 0.1% (2 cases, mostly below, and 0.8% at worst) in the polarisation, and 3.0% (2 cases, and 47% at worst) in the barrier. Each such percentage is the sum of the differences' sizes over the sum of the values'. A later case can differ by more than the sample's worst.", "Band edges and gaps weren't checked against measurements. These methods' gaps, HSE06's included, are usually under a free layer's quasiparticle gap."], "verdict": {"r²SCAN+rVV10": "The polar form is a local minimum.", "r²SCAN": "The polar form is a local minimum.", "PBEsol": "The polar form is a local minimum.", "LDA": "The polar form is a local minimum.", "methods_agree_on_whether_it_has_a_stable_polar_form": "yes"}, "form_relaxed_from_a_polar_start": {"r²SCAN+rVV10": {"lattice_A": [3.943, 6.68], "thickness_A": 3.89, "polar_shift_A": 0.181, "pairing_A": 0.822}, "r²SCAN": {"lattice_A": [3.958, 6.712], "thickness_A": 3.89, "polar_shift_A": 0.194, "pairing_A": 0.835}, "PBEsol": {"lattice_A": [3.946, 6.65], "thickness_A": 3.85, "polar_shift_A": 0.179, "pairing_A": 0.792}, "LDA": {"lattice_A": [3.898, 6.59], "thickness_A": 3.83, "polar_shift_A": 0.139, "pairing_A": 0.77}, "r²SCAN+rVV10_bonds_A": ["Nb: 1 O at 1.79, 1 O at 2.15, 2 Cl at 2.44, 2 Cl at 2.52"], "tension_along_x_and_y_N_per_m": {"r²SCAN+rVV10": [1.98, 0.11], "r²SCAN": [1.83, 0.12], "PBEsol": [1.85, 0.12], "LDA": [2.26, 0.14]}, "polarisation_pC_per_m": {"r²SCAN+rVV10": 201.0, "r²SCAN": 209.0, "PBEsol": 204.0, "LDA": 170.0, "HSE06": 196.0}, "effective_charge_e": {"r²SCAN+rVV10": 9.1, "r²SCAN": 9.0, "PBEsol": 9.3, "LDA": 9.8, "HSE06": 8.9}, "gap_eV": {"r²SCAN+rVV10": 1.276, "r²SCAN": 1.309, "PBEsol": 0.94, "PBEsol with spin–orbit coupling": 0.938, "LDA": 0.792, "HSE06": 2.05}, "valence_and_conduction_edges_against_the_vacuum_above_eV": {"r²SCAN+rVV10": [-6.265, -4.989], "r²SCAN": [-6.254, -4.945], "PBEsol": [-5.892, -4.953], "PBEsol with spin–orbit coupling": [-5.893, -4.955], "LDA": [-6.07, -5.277], "HSE06": [-6.734, -4.684]}, "their_places": {"r²SCAN+rVV10": ["0.75 of the way from X to S", "Y"], "PBEsol with spin–orbit coupling": ["S", "Y"], "HSE06": ["0.75 of the way from X to S", "Y"]}}, "other_forms'_energies_on_that_lattice_meV_per_cell": {"with no polar shift": {"r²SCAN+rVV10": 160.75, "r²SCAN": 199.83, "PBEsol": 153.89, "LDA": 68.17, "HSE06": 245.09}, "with the cell's two metals shifted opposite ways": {"r²SCAN+rVV10": 17.26, "r²SCAN": 18.25, "PBEsol": 17.22, "LDA": 11.95}}, "reversal_with_the_lattice_held": {"barrier_meV_per_cell": {"r²SCAN+rVV10": 82.75, "r²SCAN": 101.96, "PBEsol": 79.59, "LDA": 36.53, "HSE06": 124.89}, "methods_agree_that_the_top_is_above_the_polar_form": "yes", "route": {"r²SCAN+rVV10": "By the form with the cell's two metals shifted opposite ways, with a top on each side of that.", "r²SCAN": "By the form with the cell's two metals shifted opposite ways, with a top on each side of that.", "PBEsol": "By the form with the cell's two metals shifted opposite ways, with a top on each side of that.", "LDA": "By the form with the cell's two metals shifted opposite ways, with a top on each side of that."}, "r²SCAN+rVV10_path": {"note": "The second half is the first one's image.", "distance_over_all_atoms_A": [0.0, 0.07, 0.13, 0.22, 0.31, 0.4], "energy_meV_per_cell": [0.0, 6.7, 40.2, 82.8, 39.6, 17.3], "polar_shift_A": [0.18, 0.17, 0.14, 0.09, 0.03, 0.0], "bonds_at_the_top_A": ["Nb: 1 O at 1.79, 1 O at 2.15, 2 Cl at 2.44, 2 Cl at 2.52", "Nb: 1 O at 1.97, 1 O at 1.98, 2 Cl at 2.44, 2 Cl at 2.52"], "largest_force_left_at_the_top_eV_per_A": 0.013}}, "r²SCAN+rVV10_structure_relaxed_from_a_polar_start": {"cell_A": [[3.9429, 0.0, 0.0], [0.0, 6.6802, 0.0], [0.0, 0.0, 18.0]], "fractional_positions": {"Nb": "0.0512 0.7808 0.5000; 0.0512 0.2192 0.5000", "O": "0.5053 0.7740 0.5000; 0.5053 0.2260 0.5000", "Cl": "0.0021 0.0000 0.6081; 0.0021 0.0000 0.3919; 0.9923 0.5000 0.5929; 0.9923 0.5000 0.4071"}}, "run_times": ["r²SCAN+rVV10 relaxation in VASP, 4 runs (8 atoms): 391 to 1,531 s each on 16 vCPUs (AMD EPYC).", "r²SCAN+rVV10 single point and bands in VASP (8 atoms): 693 s on 32 vCPUs (AMD EPYC).", "r²SCAN+rVV10 relaxation in VASP, 3 runs (8 atoms): 919 to 1,173 s each on 32 vCPUs (Intel Xeon).", "r²SCAN+rVV10 elastic band in VASP, 2 runs (8 atoms): 2,107 to 3,216 s each on 32 vCPUs (AMD EPYC, Intel Xeon).", "r²SCAN+rVV10 Berry phases in VASP (8 atoms): 1,397 s on 32 vCPUs (AMD EPYC).", "r²SCAN relaxation in VASP, 3 runs (8 atoms): 624 to 1,886 s each on 16 vCPUs (AMD EPYC, Intel Xeon).", "r²SCAN single point and bands in VASP (8 atoms): 586 s on 32 vCPUs (AMD EPYC).", "r²SCAN relaxation in VASP, 3 runs (8 atoms): 717 to 1,012 s each on 32 vCPUs (AMD EPYC, Intel Xeon).", "r²SCAN elastic band in VASP, 2 runs (8 atoms): 2,129 to 4,029 s each on 32 vCPUs (AMD EPYC).", "r²SCAN Berry phases in VASP (8 atoms): 1,299 s on 32 vCPUs (AMD EPYC).", "PBEsol relaxation in VASP, 7 runs (8 atoms): 275 to 2,262 s each on 16 vCPUs (AMD EPYC, Intel Xeon).", "PBEsol single point and bands in VASP (8 atoms): 333 s on 16 vCPUs (AMD EPYC).", "PBEsol single point and bands with spin–orbit coupling in VASP (8 atoms): 1,527 s on 32 vCPUs (AMD EPYC).", "PBEsol elastic band in VASP, 2 runs (8 atoms): 1,665 to 1,842 s each on 32 vCPUs (Intel Xeon).", "PBEsol Berry phases in VASP (8 atoms): 846 s on 32 vCPUs (AMD EPYC).", "LDA relaxation in VASP, 6 runs (8 atoms): 295 to 1,215 s each on 16 vCPUs (AMD EPYC).", "LDA single point and bands in VASP (8 atoms): 566 s on 16 vCPUs (AMD EPYC).", "LDA elastic band in VASP, 2 runs (8 atoms): 1,957 to 2,697 s each on 32 vCPUs (Intel Xeon).", "LDA Berry phases in VASP (8 atoms): 823 s on 32 vCPUs (AMD EPYC).", "HSE06 single point in VASP, 4 runs (8 atoms): 579 to 1,463 s each on 32 vCPUs (AMD EPYC).", "r²SCAN+rVV10 single points with spin in VASP (8 atoms): 822 s on 32 vCPUs (AMD EPYC).", "r²SCAN+rVV10 single points with spin in VASP (8 atoms): 1,625 s on 16 vCPUs (Intel Xeon).", "HSE06 Berry phases in VASP (8 atoms): 2,391 s on 16 vCPUs (Intel Xeon)."]}